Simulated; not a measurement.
{"formula": "V12Ge3As", "space_group": "Pmmm", "property": "orbital make-up of the electronic states", "method": {"name": "r²SCAN, with Löwdin's projections of the states", "program": "our DFT code", "known_error": "In our tests on 61 crystals, our DFT code and VASP agreed within 0.05 eV on a centre and 1 point on a share nine times in ten, but another choice of orbitals often changes a share by 10 to 60% of itself, and typically moves a centre by 0.1 eV, or by 0.3 for an early metal's d and 0.7 for a metal's p."}, "notes": ["Our DFT code projects the states on free atoms' orbitals, made orthogonal by Löwdin's method, and our own script averages over energy, so counts and shares are approximate.", "A shell's centre is the mean energy of the middle 80% of its filled states, over all its element's atoms, and its marks are the means around their 10% and 90% points. Its count includes its share of the bonds, so a formally empty shell has one too.", "Energies are from the Fermi level, and states are counted down to −17 eV. A shell may have gaps between its marks, so its centre is a mean and needn't be a level. Weight in a distant band can pull a mark far out, and the centre too.", "Densities of states are of both spins, and are converged to about 5%, except beside narrow peaks and in dips. Those at the Fermi level are averaged over about 0.1 eV, so beside a steep edge they take in its tail.", "The rest of the states lies in shells that aren't named, such as most elements' outer s, or in no orbital, as between the atoms. Most metals' empty p shells aren't projected on, so their neighbours' counts and shares take in part of that weight."], "values": {"filled_shells": {"V 3d": {"electrons_per_atom": 4.0, "centre_eV": -1.46, "lower_mark_eV": -3.9, "upper_mark_eV": -0.2}, "Ge 4s": {"electrons_per_atom": 1.3, "centre_eV": -9.6, "lower_mark_eV": -10.2, "upper_mark_eV": -7.2}, "Ge 4p": {"electrons_per_atom": 3.3, "centre_eV": -3.56, "lower_mark_eV": -5.3, "upper_mark_eV": -1.4}, "As 4s": {"electrons_per_atom": 1.5, "centre_eV": -12.51, "lower_mark_eV": -12.7, "upper_mark_eV": -10.0}, "As 4p": {"electrons_per_atom": 3.8, "centre_eV": -4.8, "lower_mark_eV": -5.9, "upper_mark_eV": -2.4}}, "states_at_the_fermi_level_per_eV_per_atom": 1.3, "mean_states_per_eV_per_atom_in_ranges_from_the_fermi_level": {"−1.5 to 0 eV": 1.19, "−0.3 to 0 eV": 1.7, "0 to 0.3 eV": 0.67, "0 to 1.5 eV": 0.59}, "shares_at_the_fermi_level_percent": {"V 3d": 89, "Ge 4p": 2, "the rest": 8}, "states_at_the_fermi_level_per_eV_per_atom_of_its_element": {"V 3d": 1.55, "Ge 4s": 0.015, "Ge 4p": 0.17, "As 4s": 0.011, "As 4p": 0.088}}, "structure": {"cell": {"a": 4.729, "b": 4.73, "c": 9.455}, "sites": [["V", "2m", 0, 0.2504, 0], ["V", "2n", 0, 0.2512, 0.5], ["V", "2s", 0.5, 0, 0.1246], ["V", "2s", 0.5, 0, 0.3755], ["V", "4x", 0.2502, 0.5, 0.2511], ["Ge", "1f", 0.5, 0.5, 0], ["Ge", "2q", 0, 0, 0.2501], ["As", "1h", 0.5, 0.5, 0.5]], "relaxed_in": "r²SCAN", "starting_structure": "a calculated one from the Alexandria database"}, "ground_state": {"method": "r²SCAN", "program": "our DFT code", "energy_above_hull_meV_per_atom": 1, "magnetic_order": "none"}, "notes_on_the_results": {"notes": ["Within 1.5 eV of the Fermi level the density of states, per eV and atom and averaged over about 0.1 eV, is highest (1.72) at −0.10 eV. It stays above half of that from −0.72 to +0.08 eV. Within 1.5 eV of the Fermi level it is lowest (0.31) at +0.40 eV."]}, "run_times": {"this_property": ["Our DFT code, r²SCAN single point with density of states (16 atoms, 256 k-points, 1,372-point k-mesh for the density of states): 52 s on 16 vCPUs (AMD EPYC)."]}}